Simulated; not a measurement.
{"formula": "Ac5W2O12", "space_group": "P1", "property": "electric field gradients and quadrupole couplings", "method": {"name": "r²SCAN+U (U = 3 eV on W)", "program": "dft", "known_error": "In our tests on 74 crystals, none a known magnet or with a U, 83 quadrupole couplings lay typically 10% from the measured ones, but small ones can be far off, and in four salts with nearly degenerate d orbitals Fe's Mössbauer splittings were mostly 1.6 to 3 times too large."}, "notes": ["The gradients are for atoms at rest. Vzz is the tensor's principal value of largest size. A coupling is the size of eQVzz/h, for the isotope's tabulated quadrupole moment Q (Stone, IAEA, INDC(NDS)-0833, 2021). A site's number counts its element's sites in the structure's order.", "Spin–orbit coupling is left out, which can move the gradients at and beside W. In our tests it moved some heavy elements' by next to nothing, and Bi's in Bi₂Se₃ by over half.", "The gradients are those of the magnetic state, whose order, uneven filling of the orbitals or slight distortion can give a site a gradient or an asymmetry that the structure's symmetry forbids. Where it makes a site's atoms differ, the largest is given. An NQR line leaves out the hyperfine field of that order, which would split it.", "The remaining notes are on the crystal's structure and ground state.", "The gap in r²SCAN+U may be too narrow, but a U on Mo or W can also open a gap in a crystal that is really a metal.", "The magnetic orders were compared without spin–orbit coupling, which is strong on W, and can change which is lowest.", "r²SCAN+U can choose the wrong magnetic order, or give one to a crystal that really has none.", "With a U, an order of the d orbitals can distort a crystal far more than it really does."], "caution": "Some of these results are doubtful; see the notes after them.", "values": {"sites": {"Ac1": {"Vzz_1e21_V_per_m2": -9.99, "asymmetry": 0.77}, "Ac2": {"Vzz_1e21_V_per_m2": 7.07, "asymmetry": 0.21}, "Ac3": {"Vzz_1e21_V_per_m2": -42.0, "asymmetry": 0.12}, "Ac4": {"Vzz_1e21_V_per_m2": 6.58, "asymmetry": 0.96}, "Ac5": {"Vzz_1e21_V_per_m2": 6.31, "asymmetry": 0.77}, "W1": {"Vzz_1e21_V_per_m2": 22.9, "asymmetry": 0.19}, "W2": {"Vzz_1e21_V_per_m2": 12.5, "asymmetry": 0.81}, "O1": {"Vzz_1e21_V_per_m2": -2.56, "asymmetry": 0.98, "isotope": "17O", "quadrupole_coupling_size_MHz": 1.59, "highest_NQR_line_MHz": 0.421}, "O2": {"Vzz_1e21_V_per_m2": -0.64, "asymmetry": 0.34, "Vzz_axis": "along a", "isotope": "17O", "quadrupole_coupling_size_MHz": 0.398, "highest_NQR_line_MHz": 0.117}, "O3": {"Vzz_1e21_V_per_m2": 2.56, "asymmetry": 0.7, "Vzz_axis": "at 33° to its shortest bond (to W)", "isotope": "17O", "quadrupole_coupling_size_MHz": 1.58, "highest_NQR_line_MHz": 0.44}, "O4": {"Vzz_1e21_V_per_m2": -3.07, "asymmetry": 0.8, "Vzz_axis": "at 89° to its shortest bond (to W)", "isotope": "17O", "quadrupole_coupling_size_MHz": 1.9, "highest_NQR_line_MHz": 0.519}, "O5": {"Vzz_1e21_V_per_m2": -0.64, "asymmetry": 0.25, "Vzz_axis": "along a", "isotope": "17O", "quadrupole_coupling_size_MHz": 0.397, "highest_NQR_line_MHz": 0.118}, "O6": {"Vzz_1e21_V_per_m2": -1.42, "asymmetry": 0.33, "Vzz_axis": "at 67° to its shortest bond (to W)", "isotope": "17O", "quadrupole_coupling_size_MHz": 0.882, "highest_NQR_line_MHz": 0.259}, "O7": {"Vzz_1e21_V_per_m2": -0.62, "asymmetry": 0.4, "isotope": "17O", "quadrupole_coupling_size_MHz": 0.385, "highest_NQR_line_MHz": 0.112}, "O8": {"Vzz_1e21_V_per_m2": -1.34, "asymmetry": 0.24, "Vzz_axis": "at 67° to its shortest bond (to W)", "isotope": "17O", "quadrupole_coupling_size_MHz": 0.828, "highest_NQR_line_MHz": 0.246}, "O9": {"Vzz_1e21_V_per_m2": 4.22, "asymmetry": 0.57, "Vzz_axis": "along a", "isotope": "17O", "quadrupole_coupling_size_MHz": 2.61, "highest_NQR_line_MHz": 0.741}, "O10": {"Vzz_1e21_V_per_m2": 3.85, "asymmetry": 0.35, "Vzz_axis": "along a", "isotope": "17O", "quadrupole_coupling_size_MHz": 2.39, "highest_NQR_line_MHz": 0.7}, "O11": {"Vzz_1e21_V_per_m2": -2.73, "asymmetry": 0.82, "Vzz_axis": "at 89° to its shortest bond (to W)", "isotope": "17O", "quadrupole_coupling_size_MHz": 1.69, "highest_NQR_line_MHz": 0.461}, "O12": {"Vzz_1e21_V_per_m2": -0.66, "asymmetry": 0.27, "Vzz_axis": "along a", "isotope": "17O", "quadrupole_coupling_size_MHz": 0.409, "highest_NQR_line_MHz": 0.121}}}, "structure": {"cell": {"a": 6.331, "b": 7.355, "c": 8.045, "alpha": 74.51, "beta": 89.99, "gamma": 64.54}, "sites": [["Ac", "1a", 0, 0, 0], ["Ac", "1a", 0.0009, 0.0085, 0.5225], ["Ac", "1a", 0.31, 0.3863, 0.6683], ["Ac", "1a", 0.6137, 0.7711, 0.3314], ["Ac", "1a", 0.6231, 0.7646, 0.8086], ["W", "1a", 0.0619, 0.3859, 0.1693], ["W", "1a", 0.5384, 0.3857, 0.1655], ["O", "1a", 0.1995, 0.0699, 0.2404], ["O", "1a", 0.2173, 0.0719, 0.7488], ["O", "1a", 0.3066, 0.3826, 0.3373], ["O", "1a", 0.3094, 0.3885, 0.9933], ["O", "1a", 0.4038, 0.6959, 0.5875], ["O", "1a", 0.4139, 0.6851, 0.0924], ["O", "1a", 0.713, 0.0769, 0.7444], ["O", "1a", 0.7137, 0.0865, 0.2408], ["O", "1a", 0.7911, 0.3896, 0.3297], ["O", "1a", 0.8013, 0.3828, 0.0074], ["O", "1a", 0.8839, 0.7014, 0.0882], ["O", "1a", 0.903, 0.7003, 0.5837]], "relaxed_in": "r²SCAN+U (U = 3 eV on W)", "starting_structure": "a calculated one from the Alexandria database"}, "ground_state": {"method": "r²SCAN+U", "program": "dft", "energy_above_hull_meV_per_atom": 33, "magnetic_order": "antiferromagnetic"}, "notes_on_the_results": {"notes": ["By Löwdin's projections, O10's p orbital along the axis of Vzz holds 1.61 electrons, and the two across it 1.67 each on average; O4's p orbital along the axis of Vzz holds 1.71 electrons, and the two across it 1.63 each on average; O9's p orbital along the axis of Vzz holds 1.60 electrons, and the two across it 1.67 each on average. These counts move charge from anions to cations, so they compare only between sites with like neighbours, and to about 0.03 electron. In our tests an imbalance of under 0.2 electron followed the gradient poorly.", "We haven't compared a gradient at Ac1, Ac2, Ac3, Ac4, Ac5, W1 and W2 with measurement, so the known error doesn't cover it.", "Where the asymmetry is near 1, Vzz's sign and axis say little.", "The remaining notes are on the crystal's structure and ground state.", "The crystal's structure is within 0.1 Å of space group C2.", "The crystal's relaxation began in space group C2/m with 19 atoms in the primitive cell, and didn't keep that symmetry.", "The lowest calculated mixture of competing phases rests on the fitted energy of W, with which that metal's compounds are usually off by 0.1 eV for each of its atoms, and seldom by over 0.3. Alloys and other metal-rich compounds of W are left out in r²SCAN+U, and one of them might lower the mixture.", "Against the structure on which the magnetic orders were first compared, the lowest one's relaxation strains the crystal by up to 1.2% and shifts atoms by up to 0.08 Å.", "The electrons with a U may settle in several states, and this is the lowest that a search found in this cell.", "A U works against bonds between atoms of Mo or W, and favours moments in their place. In this crystal, atoms of Mo or W have moments, and their polyhedra share edges or faces. Not all such neighbours really bond. But if these do, their moments, their couplings and the gap may be false, and a form with shorter bonds may be more stable. An oxide may also seem much more stable than it is: of 36 with such moments, the U lowered the energy above the hull in 28, and by over 100 meV per atom in 11."]}, "run_times": {"this_property": ["r²SCAN+U single point with electric field gradients (38 atoms, 72 k-points, spin-polarised): 4.7 min on 16 vCPUs (AMD EPYC).", "r²SCAN+U single point (38 atoms, 72 k-points, spin-polarised): 14 min on 16 vCPUs (Intel Xeon).", "Together these used 4.9 vCPU-hours."]}}